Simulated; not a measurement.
{"fragment": "ZnF2", "formula": "ZnF2", "face": "Mo(110)", "about": "Part of a network of reactions for the thermal atomic layer deposition of Mo on itself. The slab was cut from the crystal at rev-vdW-DF2's lattice (a = 3.149 Å), and is 6.7 Å thick, with its lowest 50% of atoms held. In rev-vdW-DF2's tests of this slab with Cl, CO and an adatom, a finer k-mesh than the energies' moved an energy of adsorption by up to 0.03 eV (1.5%), a wider cell (where the site was the same) by 0.02 eV (0.8%), and more held layers by 0.02 eV (0.9%), where the percentages are of those energies' mean size. ", "method": "Plane-wave PAW DFT. rev-vdW-DF2 made the structures and vibrations, from starts that learned potentials proposed, and r²SCAN+rVV10, optB88-vdW and RPBE are single points on those structures. optB88-vdW is close kin to rev-vdW-DF2, so their agreement shows little, and RPBE has no dispersion, so it binds large fragments too weakly. A star marks what is adsorbed. Each fragment is alone in its cell on a clean face, where a film that grows is crowded and rough. Energies are electronic, with no zero-point energy unless they say so. The slab is Mo64, with its lowest 32 atoms held, in a cell of 1.12 nm² by 22.5 Å, with a dipole correction. Its k-mesh is 2×2 shifted for structures and 3×3 for energies, which are extrapolated from a Gaussian smearing of 0.2 eV. Each energy had a search for lower electronic states. rev-vdW-DF2's also tested for a magnet, and the other methods have spin only where it found one. Free molecules and solids were relaxed in rev-vdW-DF2 too, in cells and meshes of their own, and each method has one cutoff for them and the slab. Atoms count as bonded within 1.22 times the sum of their covalent radii plus 0.1 Å, and hollows of different stacking aren't told apart. Wavenumbers are with the slab held still, so by the reduced mass the stretch of a bond to one of its atoms is too low, by up to about half where that atom is much the lighter.", "search": "The learned potential PET-MAD relaxed 112 starts, which were made by docking it at random sites. It then tried 64 changes to the lowest. Another learned potential relaxed 144 more starts. DFT relaxed 3 of the proposed structures.", "known_errors": ["Against 9 binding energies of H, O and small molecules on Ru, Rh and Ir, derived from measurements, the mean absolute error was 0.33 eV (29% of the mean size) in rev-vdW-DF2, 0.49 (43%) in r²SCAN+rVV10, 0.33 (29%) in optB88-vdW and 0.29 (25%) in RPBE. In rev-vdW-DF2, all of them were too strong. RPBE's error is mostly that of NH₃ and two alkanes, which it binds too weakly or not at all. In rev-vdW-DF2, 7 differences between them of over 0.2 eV (0.61 on average) were 25% off, and 100% had the right sign. So rev-vdW-DF2 missed our pass mark (0.2 eV and 25%, with differences under 50% off and 85% right in sign). Trends between faces are barely tested. No measured case had a halogen, a precursor or a large ligand, or was on Mo or a compound.", "In all 26 whole reactions that were checked against tabulated enthalpies (of metal halides, carbonyls and RuO₄), all four methods put the way from the gaseous precursor to the film too far uphill, by a mean 1.6 to 1.9 eV a molecule (47% to 57% of the mean size). Their spread doesn't show this error, and how it's shared among the steps is unknown.", "A random 75 early fragments were searched again, about three times as hard and from another seed. In rev-vdW-DF2 that found a state over 0.1 eV lower (3% of a mean formation energy) in 6 of them, by at most 0.8 eV. The larger ones among them had had about 50 to 65 starts on PET-MAD, where later ones have 112."], "first_starts_that_became_something_else_on_PET-MAD": {"Zn* + 2 F*": 52, "ZnF* + F*": 52}, "adsorption_energy_eV": {"reaction": "ZnF2(g) → ZnF2*", "rev-vdW-DF2": -2.71, "r²SCAN+rVV10": -3.01, "optB88-vdW": -2.8, "RPBE": -1.88, "range": "1.13 eV, 43% of their mean size (0.30 eV without RPBE)", "signs": "agree"}, "formation_energy_eV": {"reaction": "Zn(solid) + 2 HF(g) → ZnF2* + H2(g)", "rev-vdW-DF2": -2.29, "r²SCAN+rVV10": -2.42, "optB88-vdW": -2.49, "RPBE": -1.72, "range": "0.77 eV, 35% of their mean size (0.20 eV without RPBE)", "signs": "agree"}, "desorption": {"about": "Whole, by detailed balance with an ideal gas, assuming that every collision sticks with no barrier, on 15 sites a nm². It may react sooner. The adsorbate's atoms vibrate harmonically on a rigid slab, with imaginary modes and those under 50 cm⁻¹ raised to that, which understates the entropy of what is loosely bound.", "°C": [200, 300, 400], "rev-vdW-DF2_zero_point_change_on_adsorbing_eV": -0.0, "free_energy_of_adsorption_at_10_Pa_eV": {"rev-vdW-DF2": [-1.59, -1.36, -1.14], "r²SCAN+rVV10": [-1.88, -1.66, -1.44], "optB88-vdW": [-1.68, -1.45, -1.23], "RPBE": [-0.76, -0.53, -0.31]}, "log10_rate_constant_per_s": {"rev-vdW-DF2": [-13.0, -8.1, -4.7], "r²SCAN+rVV10": [-16.2, -10.7, -6.9], "optB88-vdW": [-14.0, -8.9, -5.4], "RPBE": [-4.2, -0.8, 1.5], "range": [12.0, 9.9, 8.4], "range_without_RPBE": [3.2, 2.6, 2.2]}}, "in_rev-vdW-DF2": {"bonded": "Zn to 3 Mo; F to 1 Mo (×2)", "bonds_to_the_slab_Å": {"Zn1–Mo(s)": [2.64, 2.86, 2.86], "F2–Mo(s)": [2.09], "F3–Mo(s)": [2.0]}, "own_bonds_Å": {"Zn1–F2": 2.06, "Zn1–F3": 2.27}, "bader_charge_e": -1.03, "bader_charges_e": {"Zn1": 0.38, "F2": -0.71, "F3": -0.7}, "work_function_eV": {"clean": 4.84, "with_it": 4.89}, "d_band_centre_of_the_bonded_atoms_when_clean_eV": -0.21, "largest_move_of_a_slab_atom_Å": 0.2, "wavenumbers_cm-1": "49 77 95 108 143 169 239 377 418", "structure_Å": "Zn1 0.00 0.00 2.16; F2 -0.99 -1.80 2.14; F3 1.75 -1.45 2.16; Mo(s) -0.81 -1.77 0.06; Mo(s) -1.66 0.94 0.02; Mo(s) 1.11 0.95 -0.04; Mo(s) 2.01 -1.70 0.20"}, "doubts": ["Some of these results are doubtful; see the notes after them."], "notes_on_the_results": {"doubts": ["In DFT 2 of its 3 starts didn't stay whole, and the lowest of those became Zn* + 2 F*, so this minimum may be a high and short-lived one, whose energy is no guide to how strongly the face binds it."]}, "run_times": ["a search for a fragment's poses with the learned potential PET-MAD (67 atoms): 426 s on 16 vCPUs (Intel Xeon).", "relaxations with a learned potential, and not DFT (67 atoms): 21 s on one shared H100.", "rev-vdW-DF2 relaxation of a slab, 4 runs (64 to 67 atoms): 29 to 508 s each on 16 vCPUs (AMD EPYC, Intel Xeon).", "rev-vdW-DF2 single point on a slab, with a search for lower electronic states, 3 runs (64 to 67 atoms): 19 to 261 s each on 16 vCPUs (AMD EPYC).", "r²SCAN+rVV10 single point on a slab, with a search for lower electronic states, 2 runs (64 to 67 atoms): 123 to 206 s each on 16 vCPUs (AMD EPYC).", "optB88-vdW single point on a slab, with a search for lower electronic states, 2 runs (64 to 67 atoms): 37 to 53 s each on 16 vCPUs (AMD EPYC).", "RPBE single point on a slab, with a search for lower electronic states, 2 runs (64 to 67 atoms): 32 to 99 s each on 16 vCPUs (AMD EPYC, Intel Xeon).", "rev-vdW-DF2 force constants of an adsorbate by finite differences in the DFT code (67 atoms): 233 s on 16 vCPUs (AMD EPYC)."]}